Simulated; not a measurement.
{"formula": "FeHfF6", "space_group": "P-1", "property": "effective masses", "method": {"name": "r²SCAN+U without spin–orbit coupling or phonons, as the bare bands' conductivity masses, averaged over each edge's carriers at 300 K", "program": "The DFT code and BoltzTraP2 26.3.1"}, "notes": ["A carrier's mass is the harmonic mean over directions.", "The distance to the next band is the least at one k-point, among the states within 0.1 eV of the edge.", "The moments are held in their order, which a real crystal may have lost at 300 K. Another order, even of nearly the same energy, can halve or double a heavy mass.", "Values are capped at 50 mₑ. A heavier mass is only rough, and the interpolation's noise can make it far too light.", "These masses can depend strongly on the U, and with the same U two codes differed by a quarter in one of our tests. Real carriers in such a crystal may hop as small polarons, which are left out.", "The remaining notes are on the crystal's structure and ground state.", "In our tests on five chlorides and bromides, the gap in r²SCAN with a U was up to 1.5 eV too narrow. We have tested no fluoride, whose gap may be several eV too narrow.", "r²SCAN+U can choose the wrong magnetic order, or give one to a crystal that really has none."], "caution": "Some of these results are doubtful; see the notes after them.", "values": {"electron_mass_mₑ": 24, "electron_masses_by_direction_mₑ": {"at 2° from a": 11, "at 18° from the normal to the ab plane": 33, "normal to the ac plane": "over 50"}, "electron_density_of_states_mass_mₑ": 14, "effective_density_of_conduction_states_at_300_K_per_cm3": 1.4e+21, "distance_to_the_next_conduction_band_of_its_spin_eV": 0.03, "hole_mass_mₑ": 44, "hole_masses_by_direction_mₑ": {"along [10−1]": 14, "at 7° from [111]": "over 50", "at 13° from the normal to the ac plane": "over 50"}, "hole_density_of_states_mass_mₑ": 26, "effective_density_of_valence_states_at_300_K_per_cm3": 3.3e+21, "distance_to_the_next_valence_band_of_its_spin_eV": 2.1}, "structure": {"cell": {"a": 5.382, "b": 5.456, "c": 5.663, "alpha": 62.07, "beta": 62.1, "gamma": 60.62}, "sites": [["Fe", "1a", 0, 0, 0], ["Hf", "1h", 0.5, 0.5, 0.5], ["F", "2i", 0.1576, 0.3515, 0.745], ["F", "2i", 0.2494, 0.837, 0.2554], ["F", "2i", 0.3538, 0.7474, 0.7413]], "relaxed_in": "r²SCAN+U (U = 2.5 eV on Fe)", "starting_structure": "a calculated one from the Open Quantum Materials Database"}, "ground_state": {"method": "r²SCAN+U", "program": "dft", "energy_above_hull_meV_per_atom": 15, "magnetic_order": "antiferromagnetic"}, "notes_on_the_results": {"notes": ["Electrons: 10.6 mₑ at 2° from a, 32.9 at 18° from the normal to the ab plane and 990 normal to the ac plane, with a harmonic mean of 23.8. Their density-of-states mass, with all bands and valleys, is 14.4 mₑ. At the edge's own wavevector, the next band of its spin lies 0.10 eV higher. Among the states within 0.1 eV of the edge, that vertical distance falls to about 0.03 eV.", "Holes: 14.5 mₑ along [10−1], 17000 at 7° from [111] and 52000 at 13° from the normal to the ac plane, with a harmonic mean of 43.5. Their density-of-states mass, with all bands and valleys, is 26.1 mₑ. At the edge's own wavevector, the next band of its spin lies 2.11 eV lower. Among the states within 0.1 eV of the edge, that vertical distance falls to about 2.10 eV.", "The magnetic cell is twice as large as the crystal's primitive cell. That folds the bands, so the next band can be the same one, brought from another wavevector.", "The remaining notes are on the crystal's structure and ground state.", "The crystal's relaxation moved far from the starting structure."], "on_the_method": {"known_error": "We have no test on magnets or on bands as narrow as its electrons' and holes', whose masses depend strongly on the functional and the U, and whose real carriers often hop as small polarons."}}, "run_times": {"this_property": ["r²SCAN+U single point with band energies, 5 runs (16 atoms, 196 k-points, spin-polarised): from 18 s (bands at 1 k-point) to 2.0 min (bands at 132 k-points) on 16 vCPUs, summing to 4.6 min.", "BoltzTraP2, band interpolation and Boltzmann transport (16 atoms, 6 bands, 132 irreducible k-points): 5 s on 4 vCPUs (Intel Xeon).", "Together these used 74 vCPU-minutes."]}}